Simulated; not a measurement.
{"series": "Guests making the same hops into vacancies of amorphous NbN, in which only the guest changes", "guest": "Al", "host": "amorphous NbN", "what": "One Al atom on a site of Nb, hopping into a vacancy of that site's element beside it. A real glass needn't diffuse by vacancies, which can close up, above all when it's warm.", "method": "Plane-wave PAW DFT in our DFT code, in neutral cells at the host's own lattice, with a Gaussian smearing of 0.1 eV and no vibrational terms. r²SCAN relaxed the atoms to about 0.025 eV/Å, and ran climbing-image elastic bands to 0.06, at the one k-point (¼, ¼, ¼) and without the program's default test that a top has only one unstable direction. Its energies are single points with a search for lower electronic states, on a shifted 2×2×2 mesh, with a smooth cutoff centred on 510 eV, and are extrapolated to no smearing. PBEsol and RPBE have the same structures, scaled to the host's volume in that functional, with no relaxation or search of their own, so a very low barrier can come out negative. They start from r²SCAN's state, or for a foreign guest from V to Ni afresh, with a moment on it.", "search": "The learned potential PET-MAD-S 1.6 tried 24 random vacancies, each with up to three of its nearest like atoms. 23 stayed open at both ends of a hop with a barrier, and each took its easiest such hop. r²SCAN ran 12 of them for the host's own atom, and these are among those that it confirmed. So they aren't a fair sample of all its sites, and probably favour that atom over a guest. A guest starts from that atom's band. The potential also relaxed three bowed paths for it, and r²SCAN ran the lowest that went another way, if that was about as low. Other neighbours' hops, and the vacancy's way back round the guest, weren't tried.", "definitions": "The substitution energy is that of exchanging a host atom for the guest, with both elements as reservoirs. It and the binding count from any lower state to which the host relaxed once its atom was put back (host_settled_by_eV). A vacancy's formation energy is against its own element too. The binding is positive where the guest makes the vacancy cheaper to form. The barrier is the path's top over its start. The activation over the host's own atom is the guest's barrier, less that atom's on the same hop and less the binding. An element's reference is its crystal, relaxed in each functional: face-centred cubic Al; body-centred cubic Nb. A rate is (kT/h) exp(−barrier/kT), with that prefactor assumed, for a guest that is already at the start. It ignores the hop back, and so is no rate of diffusion. Neighbours lie within 0.45 Å of the sum of the two covalent radii. Charges and volumes are Bader's, and are null where the program warned of unstable basins at or beside the guest, and for Be, whose charges proved erratic. Moments are Hirshfeld's, and in a host that is otherwise no magnet a small one on the cell alone may be an artefact. atoms_near lists those within 3.6 Å of the guest, by their x, y and z from it in Å. band is at the one k-point, and gives each image's distance of the guest from its start in Å, and its energy in eV. Of the other bands, an unfinished one was usually stopped as too high, so its top is no saddle, and one to no well ends under 0.05 eV below its top. band's_warnings are the program's own codes. estimated_change_at_a_relaxed_volume_eV comes from the pressures and the bulk modulus, and isn't included in any value.", "lab_check": "This sort of host hasn't been checked. In metallic glasses, changes between guests in the main method's mean activation over the host's own atom missed those in measured activation energies of diffusion by 105% of their size.", "known_errors": "Sites differ, and one guest's barriers in one host scatter by a median 60% of their mean. A missed path leaves a barrier too high. Twice as many bowed paths from another seed moved 48 barriers by a mean of 0.000 eV (0.0% of their mean size). Going from the one k-point to the mesh moved 1309 barriers of voids and vacancies by a mean of 0.05 eV (5% of their mean size), and a 3×3×3 mesh then moved 16 voids' barriers by a mean of 0.02 eV (1% of their mean size). VASP's r²SCAN, on the same structures, differed from 23 barriers by a mean of 0.005 eV (0.5% of their mean size). The test of a top's order left 13 voids' barriers unchanged, 12 of them in metallic glasses. Three more, in trial cells of nitrides, gave no comparison, as the repeat found a lower start. No larger cell was tried.", "the_host": {"cells": "3 periodic cells with no surface, chosen from four or five for a low energy and no strong Bragg peak, though so small a cell can be partly ordered or demixed. Learned potentials quenched them from the melt (NEP89, under 1 GPa, at about 100 K/ps; PET-MAD-S 1.6 at about 200 K/ps), with springs to keep hot anions from pairing. The learned PET-MAD-S 1.6 annealed each briefly and kept whichever of 500 or more local disturbances, swaps of unlike atoms among them, lowered it, and r²SCAN relaxed it to about zero stress. Such a glass can still settle further, and a deposited film can be more porous, less pure or crystalline.", "atoms_in_a_cell": {"N": 56, "Nb": 56}, "in_r²SCAN_without_spin": {"density_g_cm3": 7.47, "one_cell's_rough_bulk_modulus_GPa": 240, "states_at_the_Fermi_level_per_eV_and_atom": 0.36, "mean_Bader_charges_e": {"N": -1.64, "Nb": 1.64}}}, "over_the_hops": {"on_Nb_sites": {"substitution_energy_eV": {"count": 4, "mean": {"r²SCAN": 1.01, "RPBE": 0.93}, "r²SCAN's_range": [0.7, 1.49], "r²SCAN's_standard_error": 0.17, "methods'_agreement_beyond_0.05_eV": {"on_each_member's_sign": {"agree": 4, "disagree": 0}, "on_each_pair's_order": {"agree": 6, "disagree": 0}}}, "binding_to_the_vacancy_eV": {"count": 3, "mean": {"r²SCAN": 0.13, "PBEsol": -0.02, "RPBE": 0.02}, "r²SCAN's_range": [-0.23, 0.38], "r²SCAN's_standard_error": 0.18, "methods'_agreement_beyond_0.05_eV": {"on_each_member's_sign": {"agree": 3, "disagree": 0}, "on_each_pair's_order": {"agree": 2, "disagree": 0, "too_close_to_tell": 1}}}, "barrier_eV": {"count": 4, "mean": {"r²SCAN": 0.68, "PBEsol": 0.68, "RPBE": 0.6}, "r²SCAN's_range": [0.32, 0.95], "r²SCAN's_standard_error": 0.14, "methods'_agreement_beyond_0.05_eV": {"on_each_member's_sign": {"agree": 4, "disagree": 0}, "on_each_pair's_order": {"agree": 5, "disagree": 1}}}, "activation_over_the_host's_own_atom_eV": {"count": 3, "mean": {"r²SCAN": -1.05, "PBEsol": -0.97, "RPBE": -0.99}, "r²SCAN's_range": [-1.43, -0.37], "r²SCAN's_standard_error": 0.34, "methods'_agreement_beyond_0.05_eV": {"on_each_member's_sign": {"agree": 3, "disagree": 0}, "on_each_pair's_order": {"agree": 2, "disagree": 0, "too_close_to_tell": 1}}}}}, "hops": [{"hop": 1, "cell": 1, "between_sites_of": "Nb", "barrier_eV": {"r²SCAN": 0.95, "PBEsol": 0.99, "RPBE": 0.97}, "end_over_start_eV": {"r²SCAN": -0.46, "PBEsol": -0.33, "RPBE": -0.34}, "substitution_energy_eV": {"r²SCAN": 1.49, "PBEsol": 1.41, "RPBE": 1.32}, "binding_to_the_vacancy_eV": {"r²SCAN": 0.38, "PBEsol": 0.1, "RPBE": 0.18}, "activation_over_the_host's_own_atom_eV": {"r²SCAN": -1.43, "PBEsol": -1.21, "RPBE": -1.29}, "barrier_of_the_host's_own_atom_eV": {"r²SCAN": 2.01, "PBEsol": 2.09, "RPBE": 2.08}, "vacancy's_formation_energy_with_no_guest_eV": {"r²SCAN": 2.14, "PBEsol": 2.45, "RPBE": 1.7}, "barrier_in_VASP_on_the_same_structures_eV": {"r²SCAN": 0.97}, "log10_of_the_hop's_rate_per_s": {"100 °C": {"r²SCAN": 0.0, "PBEsol": -0.4, "RPBE": -0.2, "spread": 0.4}, "400 °C": {"r²SCAN": 6.0, "PBEsol": 5.8, "RPBE": 5.9, "spread": 0.2}}, "in_r²SCAN": {"with_no_vacancy": {"distance_from_the_site_Å": 0.3, "neighbours": {"N": {"count": 3, "shortest_Å": 2.05, "mean_Å": 2.06}, "Nb": {"count": 10, "shortest_Å": 2.81, "mean_Å": 3.03}}, "charge_e": 2.0, "volume_Å³": 6.0, "moment_μB": 0.0}, "at_the_start": {"neighbours": {"N": {"count": 4, "shortest_Å": 1.87, "mean_Å": 1.96}, "Nb": {"count": 6, "shortest_Å": 2.86, "mean_Å": 3.0}}, "charge_e": 2.39, "volume_Å³": 4.4, "moment_μB": 0.0, "atoms_near": "N 1.03 0.97 1.22; N 0.74 -1.56 -0.91; N -0.46 1.72 -0.94; N -0.82 -0.98 1.57; Nb -0.62 0.98 2.62; N -0.95 -0.25 -2.71; Nb -2.24 1.90 0.30; Nb -0.29 -2.87 0.66; Nb -2.77 -0.89 0.59; Nb 0.87 2.97 0.38; Nb -1.47 -2.02 -1.91; Nb 1.11 -0.83 -3.06; Nb 0.95 1.98 -2.57; Nb 2.50 -2.37 -0.19; N -3.30 0.50 -1.07"}, "at_the_top": {"neighbours": {"N": {"count": 4, "shortest_Å": 1.87, "mean_Å": 2.02}, "Nb": {"count": 4, "shortest_Å": 2.79, "mean_Å": 2.92}}, "charge_e": 2.45, "volume_Å³": 4.5, "moment_μB": 0.0, "atoms_near": "N -0.05 0.67 1.74; N -0.35 -1.86 -0.30; N 1.23 0.16 -1.65; N -1.57 1.54 -0.43; N 1.28 2.33 -0.35; Nb -0.28 1.77 -2.13; Nb -0.28 2.71 0.99; Nb -0.10 -1.14 -2.70; Nb 1.36 -2.72 0.44; N -2.10 -0.52 -2.19; N 2.80 -1.27 0.24; N -2.10 -1.28 2.17; Nb -1.70 0.58 3.05; N 2.98 0.90 1.81"}, "moving_most_across_the_top": "the guest", "at_the_end": {"neighbours": {"N": {"count": 5, "shortest_Å": 1.93, "mean_Å": 1.98}, "Nb": {"count": 8, "shortest_Å": 2.94, "mean_Å": 3.08}}, "charge_e": 2.5, "volume_Å³": 3.8, "moment_μB": 0.0}, "jump_Å": 2.83, "neighbours_left_behind": 8, "other_atoms_that_moved_over_1_Å": [], "band": [[0.0, 0.0], [0.2, 0.14], [0.7, 0.68], [1.1, 1.03], [1.4], [1.6, 0.98], [2.0, 0.6], [2.2, 0.4], [2.5, 0.11], [2.7, -0.26], [2.8, -0.35]], "moved_with_spin": false, "rise_in_the_cell's_pressure_from_start_to_top_GPa": -0.17, "estimated_change_at_a_relaxed_volume_eV": {"barrier": -0.01}}}, {"hop": 2, "cell": 1, "between_sites_of": "Nb", "no_binding": "The guest's places with and without the vacancy are 1.3 Å apart, so the difference between two sites might count as binding.", "doubts": ["At the start, the guest lies over 1 Å from its place in the hop of the host's own atom."], "barrier_eV": {"r²SCAN": 0.61, "PBEsol": 0.45, "RPBE": 0.45}, "end_over_start_eV": {"r²SCAN": 0.53, "PBEsol": 0.38, "RPBE": 0.36}, "substitution_energy_eV": {"r²SCAN": 0.99, "PBEsol": 1.1, "RPBE": 0.95}, "barrier_of_the_host's_own_atom_eV": {"r²SCAN": 0.76, "PBEsol": 0.9, "RPBE": 0.91}, "vacancy's_formation_energy_with_no_guest_eV": {"r²SCAN": 1.62, "PBEsol": 2.1, "RPBE": 1.29}, "log10_of_the_hop's_rate_per_s": {"100 °C": {"r²SCAN": 4.7, "PBEsol": 6.8, "RPBE": 6.8, "spread": 2.1}, "400 °C": {"r²SCAN": 8.6, "PBEsol": 9.8, "RPBE": 9.8, "spread": 1.2}}, "in_r²SCAN": {"with_no_vacancy": {"distance_from_the_site_Å": 0.2, "neighbours": {"N": {"count": 3, "shortest_Å": 1.94, "mean_Å": 1.96}, "Nb": {"count": 9, "shortest_Å": 2.83, "mean_Å": 3.0}}, "charge_e": 2.1, "volume_Å³": 5.8, "moment_μB": 0.0}, "at_the_start": {"neighbours": {"N": {"count": 4, "shortest_Å": 1.88, "mean_Å": 1.89}, "Nb": {"count": 5, "shortest_Å": 2.74, "mean_Å": 2.96}}, "charge_e": 2.48, "volume_Å³": 4.0, "moment_μB": 0.0, "atoms_near": "N -0.76 -1.22 1.21; N -0.25 -1.02 -1.57; N 1.58 0.96 -0.40; N -0.66 1.59 0.84; Nb -0.32 0.39 2.70; Nb 1.36 0.56 -2.44; Nb -1.66 -2.43 -0.52; Nb 0.48 2.94 -0.63; N -0.17 1.95 -2.34; N -3.00 -0.83 -0.38; Nb 2.45 1.14 1.64; N 3.10 -0.82 0.95; N 2.60 -1.38 -1.74; Nb -2.67 1.81 1.27; Nb -2.87 -0.98 1.69"}, "at_the_top": {"neighbours": {"N": {"count": 5, "shortest_Å": 1.92, "mean_Å": 2.06}, "Nb": {"count": 8, "shortest_Å": 2.84, "mean_Å": 3.08}}, "charge_e": 2.51, "volume_Å³": 3.9, "moment_μB": 0.0, "atoms_near": "N 0.88 -1.34 -1.05; N 0.42 1.30 1.36; N -1.73 -1.00 0.15; N 0.68 1.38 -1.52; N 0.30 -1.52 1.67; N -1.90 1.74 -0.08; Nb -0.49 -2.80 0.06; Nb -1.56 1.55 1.94; N -1.75 -0.13 -2.41; Nb 2.41 0.02 -1.78; Nb 1.57 2.68 -0.06; Nb -1.78 -1.28 2.24; N 3.00 1.00 -0.01; Nb 0.83 -0.07 3.06; Nb -0.08 -1.28 -2.92; Nb -3.15 0.16 -0.88; Nb -1.11 2.56 -1.78"}, "moving_most_across_the_top": "the guest", "at_the_end": {"neighbours": {"N": {"count": 5, "shortest_Å": 1.99, "mean_Å": 2.03}, "Nb": {"count": 7, "shortest_Å": 2.88, "mean_Å": 3.0}}, "charge_e": 2.52, "volume_Å³": 3.7, "moment_μB": 0.0}, "jump_Å": 1.75, "neighbours_left_behind": 4, "other_atoms_that_moved_over_1_Å": [], "band": [[0.0, 0.0], [0.1, 0.09], [0.3, 0.55], [0.7, 0.66], [0.9, 0.53], [1.0, 0.57], [1.1, 0.67], [1.3], [1.6, 0.69], [1.8, 0.65]], "moved_with_spin": false, "rise_in_the_cell's_pressure_from_start_to_top_GPa": 0.14, "estimated_change_at_a_relaxed_volume_eV": {"barrier": 0.01}}}, {"hop": 3, "cell": 2, "between_sites_of": "Nb", "barrier_eV": {"r²SCAN": 0.84, "PBEsol": 1.05, "RPBE": 0.74}, "end_over_start_eV": {"r²SCAN": 0.74, "PBEsol": 1.05, "RPBE": 0.68}, "substitution_energy_eV": {"r²SCAN": 0.85, "PBEsol": 0.9, "RPBE": 0.74}, "binding_to_the_vacancy_eV": {"r²SCAN": -0.23, "PBEsol": -0.31, "RPBE": -0.29}, "activation_over_the_host's_own_atom_eV": {"r²SCAN": -1.36, "PBEsol": -1.22, "RPBE": -1.24}, "barrier_of_the_host's_own_atom_eV": {"r²SCAN": 2.43, "PBEsol": 2.58, "RPBE": 2.27}, "vacancy's_formation_energy_with_no_guest_eV": {"r²SCAN": 0.37, "PBEsol": 0.47, "RPBE": -0.12}, "log10_of_the_hop's_rate_per_s": {"100 °C": {"r²SCAN": 1.6, "PBEsol": -1.3, "RPBE": 2.9, "spread": 4.2}, "400 °C": {"r²SCAN": 6.9, "PBEsol": 5.3, "RPBE": 7.6, "spread": 2.3}}, "in_r²SCAN": {"with_no_vacancy": {"distance_from_the_site_Å": 0.6, "neighbours": {"N": {"count": 5, "shortest_Å": 1.98, "mean_Å": 2.04}, "Nb": {"count": 9, "shortest_Å": 2.96, "mean_Å": 3.11}}, "charge_e": 2.5, "volume_Å³": 3.9, "moment_μB": 0.0}, "at_the_start": {"neighbours": {"N": {"count": 5, "shortest_Å": 2.0, "mean_Å": 2.07}, "Nb": {"count": 5, "shortest_Å": 3.07, "mean_Å": 3.11}}, "charge_e": 2.51, "volume_Å³": 4.0, "moment_μB": 0.0}, "at_the_top": {"neighbours": {"N": {"count": 4, "shortest_Å": 1.89, "mean_Å": 2.01}, "Nb": {"count": 5, "shortest_Å": 2.95, "mean_Å": 3.11}}, "charge_e": 2.48, "volume_Å³": 4.3, "moment_μB": 0.0, "atoms_near": "N 1.51 -1.02 -0.51; N -1.62 -0.29 -0.94; N 0.81 0.80 1.53; N 0.57 1.00 -2.03; N -1.41 -1.11 1.72; N -1.75 1.88 1.11; Nb 2.56 -0.50 1.39; Nb 0.88 -1.14 -2.66; Nb 2.68 0.60 -1.57; Nb -2.94 1.18 -0.39; Nb 0.07 -0.65 3.17; Nb -2.89 -1.59 0.43; Nb -1.37 0.82 -2.95; Nb -0.37 2.29 2.54; N 0.76 3.38 0.06; Nb -1.85 -2.02 -2.22; N 1.56 -2.10 2.37"}, "moving_most_across_the_top": "the guest", "at_the_end": {"neighbours": {"N": {"count": 4, "shortest_Å": 1.91, "mean_Å": 1.93}, "Nb": {"count": 5, "shortest_Å": 2.93, "mean_Å": 3.07}}, "charge_e": 2.48, "volume_Å³": 4.1, "moment_μB": 0.0}, "jump_Å": 2.56, "neighbours_left_behind": 8, "other_atoms_that_moved_over_1_Å": [], "band": [[0.0, 0.0], [0.4, 0.21], [0.9, 0.46], [1.2, 0.35], [1.5, 0.51], [1.9, 0.68], [2.0, 0.48], [2.4, 0.79], [2.6, 0.68]], "moved_with_spin": false, "rise_in_the_cell's_pressure_from_start_to_top_GPa": 0.8, "estimated_change_at_a_relaxed_volume_eV": {"barrier": 0.02}}}, {"hop": 4, "cell": 3, "between_sites_of": "Nb", "barrier_eV": {"r²SCAN": 0.32, "PBEsol": 0.24, "RPBE": 0.26}, "end_over_start_eV": {"r²SCAN": -0.3, "PBEsol": -0.25, "RPBE": -0.25}, "substitution_energy_eV": {"r²SCAN": 0.7, "PBEsol": 0.84, "RPBE": 0.69}, "binding_to_the_vacancy_eV": {"r²SCAN": 0.22, "PBEsol": 0.14, "RPBE": 0.17}, "activation_over_the_host's_own_atom_eV": {"r²SCAN": -0.37, "PBEsol": -0.47, "RPBE": -0.43}, "barrier_of_the_host's_own_atom_eV": {"r²SCAN": 0.47, "PBEsol": 0.57, "RPBE": 0.51}, "vacancy's_formation_energy_with_no_guest_eV": {"r²SCAN": 1.53, "PBEsol": 1.88, "RPBE": 1.11}, "log10_of_the_hop's_rate_per_s": {"100 °C": {"r²SCAN": 8.5, "PBEsol": 9.7, "RPBE": 9.4, "spread": 1.2}, "400 °C": {"r²SCAN": 10.7, "PBEsol": 11.4, "RPBE": 11.2, "spread": 0.7}}, "in_r²SCAN": {"with_no_vacancy": {"distance_from_the_site_Å": 0.1, "neighbours": {"N": {"count": 5, "shortest_Å": 1.93, "mean_Å": 2.01}, "Nb": {"count": 8, "shortest_Å": 2.82, "mean_Å": 3.03}}, "charge_e": 2.47, "volume_Å³": 3.8, "moment_μB": 0.0}, "at_the_start": {"neighbours": {"N": {"count": 5, "shortest_Å": 1.85, "mean_Å": 2.02}, "Nb": {"count": 5, "shortest_Å": 2.73, "mean_Å": 2.99}}, "charge_e": 2.5, "volume_Å³": 3.8, "moment_μB": 0.0, "atoms_near": "N 0.57 0.07 -1.76; N -0.05 1.41 1.36; N -1.22 -1.31 0.81; N 1.46 -1.04 0.86; N -1.82 1.29 -0.67; Nb 1.27 0.17 2.41; Nb -2.82 0.02 0.71; Nb 0.39 -2.77 1.30; Nb -0.90 1.47 -2.57; Nb -0.15 -1.45 -2.76; Nb -1.39 2.94 0.64; N 2.31 2.47 0.36; Nb -2.21 -2.52 -0.72"}, "at_the_top": {"neighbours": {"N": {"count": 3, "shortest_Å": 1.82, "mean_Å": 1.88}, "Nb": {"count": 4, "shortest_Å": 2.68, "mean_Å": 3.04}}, "charge_e": 2.47, "volume_Å³": 4.3, "moment_μB": 0.0, "atoms_near": "N 0.27 -0.10 -1.79; N 1.07 -1.27 0.92; N -0.52 1.14 1.46; N -1.62 -1.68 1.00; N -2.31 1.05 -0.57; Nb 0.84 -0.09 2.54; N 1.78 2.01 0.29; Nb -1.38 1.25 -2.45; Nb -3.09 -0.35 0.73; Nb -0.55 -1.67 -2.71; Nb -0.01 -3.01 1.36; Nb -1.84 2.69 0.70; Nb 0.74 3.32 -0.88"}, "moving_most_across_the_top": "the guest", "at_the_end": {"neighbours": {"N": {"count": 3, "shortest_Å": 1.85, "mean_Å": 1.9}, "Nb": {"count": 5, "shortest_Å": 2.79, "mean_Å": 3.06}}, "charge_e": 2.12, "volume_Å³": 6.6, "moment_μB": 0.0}, "jump_Å": 2.1, "neighbours_left_behind": 7, "other_atoms_that_moved_over_1_Å": [], "band": [[0.0, 0.0], [0.1, 0.05], [0.5, 0.29], [0.8, -0.02], [1.1, -0.42], [1.3, -0.4], [1.5, -0.23], [1.9, -0.26], [2.1, -0.36]], "band's_warnings": ["neb_end_point"], "moved_with_spin": false, "rise_in_the_cell's_pressure_from_start_to_top_GPa": -0.05, "estimated_change_at_a_relaxed_volume_eV": {"barrier": 0.0}}}], "run_times": ["r²SCAN relaxations and elastic bands in our DFT code, for a hop into a vacancy, 3 runs (111 atoms): 34 to 56 s each on one H200.", "searches for lower electronic states, and single points in r²SCAN, PBEsol and RPBE, in our DFT code, 11 runs (111 to 112 atoms): 28 to 99 s each on one H200.", "a search for paths on the learned potential PET-MAD-S 1.6, 4 runs (111 atoms): 647 to 855 s each on 4 vCPUs (AMD EPYC).", "r²SCAN relaxations and elastic bands in our DFT code, for a hop into a vacancy, 4 runs (111 atoms): 358 to 445 s each on 16 vCPUs (AMD EPYC, Intel Xeon).", "r²SCAN relaxations in our DFT code, of a guest on the host's site, 4 runs (112 atoms): 106 to 159 s each on 8 vCPUs (AMD EPYC).", "searches for lower electronic states, and single points in r²SCAN, PBEsol and RPBE, in our DFT code, 4 runs (112 atoms): 747 to 997 s each on 16 vCPUs (AMD EPYC, Intel Xeon).", "r²SCAN relaxations and elastic bands in our DFT code, for a hop into a vacancy (111 atoms): 35 s on one H100.", "r²SCAN relaxation of an element's crystal in our DFT code, 2 runs (1 atoms): 6 to 9 s each on 8 vCPUs (AMD EPYC).", "PBEsol relaxation of an element's crystal in our DFT code, 2 runs (1 atoms): 5 to 7 s each on 8 vCPUs (AMD EPYC).", "RPBE relaxation of an element's crystal in our DFT code, 2 runs (1 atoms): 6 s each on 8 vCPUs (AMD EPYC)."]}